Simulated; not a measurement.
{"formula": "HfRh6Sb", "space_group": "P4/mmm", "property": "orbital make-up of the electronic states", "method": {"name": "r²SCAN, with Löwdin's projections of the states", "program": "our DFT code", "known_error": "In our tests on 61 crystals, our DFT code and VASP agreed within 0.05 eV on a centre and 1 point on a share nine times in ten, but another choice of orbitals often changes a share by 10 to 60% of itself, and typically moves a centre by 0.1 eV, or by 0.3 for an early metal's d and 0.7 for a metal's p."}, "notes": ["Our DFT code projects the states on free atoms' orbitals, made orthogonal by Löwdin's method, and our own script averages over energy, so counts and shares are approximate.", "A shell's centre is the mean energy of the middle 80% of its filled states, over all its element's atoms, and its marks are the means around their 10% and 90% points. Its count includes its share of the bonds, so a formally empty shell has one too.", "Energies are from the Fermi level, and states are counted down to −12 eV, or −17 for Hf 5d, Sb 5s and Sb 5p. A shell may have gaps between its marks, so its centre is a mean and needn't be a level. Weight in a distant band can pull a mark far out, and the centre too.", "Densities of states are of both spins, and are converged to about 5%, except beside narrow peaks and in dips. Those at the Fermi level are averaged over about 0.1 eV, so beside a steep edge they take in its tail.", "The rest of the states lies in shells that aren't named, such as most elements' outer s, or in no orbital, as between the atoms. Most metals' empty p shells aren't projected on, so their neighbours' counts and shares take in part of that weight.", "These states are calculated without spin–orbit coupling, which would split Hf 5d and Sb 5p."], "values": {"filled_shells": {"Hf 5d": {"electrons_per_atom": 2.8, "centre_eV": -2.98, "lower_mark_eV": -5.2, "upper_mark_eV": -0.9}, "Rh 4d": {"electrons_per_atom": 8.3, "centre_eV": -2.68, "lower_mark_eV": -4.9, "upper_mark_eV": -0.8}, "Sb 5s": {"electrons_per_atom": 1.5, "centre_eV": -10.36, "lower_mark_eV": -11.6, "upper_mark_eV": -2.0}, "Sb 5p": {"electrons_per_atom": 3.0, "centre_eV": -5.24, "lower_mark_eV": -6.6, "upper_mark_eV": -2.1}}, "states_at_the_fermi_level_per_eV_per_atom": 0.56, "mean_states_per_eV_per_atom_in_ranges_from_the_fermi_level": {"−1.5 to 0 eV": 1.29, "−0.3 to 0 eV": 0.59, "0 to 0.3 eV": 0.66, "0 to 1.5 eV": 0.55}, "shares_at_the_fermi_level_percent": {"Rh 4d": 74, "Hf 5d": 6, "Sb 5p": 3, "the rest": 17}, "states_at_the_fermi_level_per_eV_per_atom_of_its_element": {"Hf 5d": 0.25, "Rh 4d": 0.55, "Sb 5s": 0.018, "Sb 5p": 0.16}}, "structure": {"cell": {"a": 5.542, "c": 3.925}, "sites": [["Hf", "1a", 0, 0, 0], ["Rh", "2f", 0, 0.5, 0], ["Rh", "4k", 0.2495, 0.2495, 0.5], ["Sb", "1c", 0.5, 0.5, 0]], "relaxed_in": "r²SCAN", "starting_structure": "a calculated one from the Alexandria database"}, "ground_state": {"method": "r²SCAN", "program": "our DFT code", "energy_above_hull_meV_per_atom": 4, "magnetic_order": "none"}, "notes_on_the_results": {"notes": ["Within 1.5 eV of the Fermi level the density of states, per eV and atom and averaged over about 0.1 eV, is highest (2.11) at −1.20 eV. It stays above half of that from −2.18 to −0.58 eV, which reaches beyond those 1.5 eV. Within 1.5 eV of the Fermi level it is lowest (0.28) at +1.15 eV."]}, "run_times": {"this_property": ["Our DFT code, r²SCAN single point with density of states (8 atoms, 441 k-points, 2,448-point k-mesh for the density of states): 17 s on 16 vCPUs (AMD EPYC)."]}}